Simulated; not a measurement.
{"formula": "ScMn4Si2", "space_group": "P4_2/mnm", "property": "magnetic ordering temperature, exchange couplings and magnons", "method": {"name": "r²SCAN linear response, with a classical Monte Carlo", "program": "The DFT code and UppASD 6.0.2"}, "notes": ["The spins are turned slightly, with all the electrons free to relax, and the energy is mapped on E = −Σ J e·e over pairs of unit vectors, so a positive J favours parallel spins.", "The model leaves out anisotropy, which can hold a collinear order against a small gain.", "The Curie–Weiss temperature is much rougher than an ordering temperature, and can have the wrong sign where couplings compete.", "A coupling's neighbours are the number of such pairs that an atom of its first site has, on average.", "The remaining notes are on the crystal's structure and ground state.", "r²SCAN can give a metal moments that are too large, or that the real one lacks, and can choose the wrong order.", "r²SCAN's large moments on Mn made several metals' volumes over 5% too large in our tests."], "caution": "Some of these results are doubtful; see the notes after them.", "structure": {"cell": {"a": 7.275, "c": 3.857}, "sites": [["Sc", "2a", 0, 0, 0], ["Mn", "8i", 0.1519, 0.5938, 0], ["Si", "4f", 0.2904, 0.2904, 0]], "relaxed_in": "r²SCAN", "starting_structure": "a calculated one from the Alexandria database"}, "values": {"neel_temperature_K": null, "mean_field_temperature_K": null, "curie_weiss_temperature_K": -1510, "model_keeps_the_order": false, "magnon_bandwidth_meV": null, "mean_spins_with_what_they_induce_μB": {"Mn": 2.99}, "chief_couplings": [{"pair": "Mn–Mn", "distance_Å": 2.6, "neighbours": 1, "spins": "parallel", "J_meV": -201.4}, {"pair": "Mn–Mn", "distance_Å": 2.62, "neighbours": 1, "spins": "parallel", "J_meV": -291.1}, {"pair": "Mn–Mn", "distance_Å": 2.66, "neighbours": 4, "spins": "opposed", "J_meV": 24.4}, {"pair": "Mn–Mn", "distance_Å": 3.86, "neighbours": 2, "spins": "parallel", "J_meV": 54.3}, {"pair": "Mn–Mn", "distance_Å": 4.36, "neighbours": 4, "spins": "opposed", "J_meV": -42.2}, {"pair": "Mn–Mn", "distance_Å": 5.18, "neighbours": 2, "spins": "parallel", "J_meV": 90.7}, {"pair": "Mn–Mn", "distance_Å": 7.67, "neighbours": 1, "spins": "parallel", "J_meV": -34.2}]}, "ground_state": {"method": "r²SCAN", "program": "dft", "energy_above_hull_meV_per_atom": 34, "magnetic_order": "antiferromagnetic"}, "notes_on_the_results": {"notes": ["With all its spins parallel, the crystal lies 194 meV per spin above this order in r²SCAN, which is far more than in the model. So its spins don't follow the model, and none of these values can be relied on.", "In this calculation it is a metal. The moment on Sc (0.26 μB) counts as induced, and not as a spin. Induced moments are by Hirshfeld's partitioning.", "All of one atom's couplings add up to: Mn −235 meV. In such a sum each counts as positive where it favours this order. The model fades them out between 12 and 24 Å, and each sum is of the faded ones, though the chief couplings are given whole. Couplings that aren't listed change these sums markedly. In the model, parallel spins lie 78 meV per spin above this order, with the structure held.", "Cooled in UppASD, the model ends in a spiral or canted state, 670 meV per spin below this order. In that state the Mn–Mn pairs at 2.60 Å that are parallel in this order have a mean cosine of −1.00, and the Mn–Mn pairs at 2.62 Å that are parallel in this order have a mean cosine of −1.00.", "In a classical Monte Carlo (UppASD) the cooled state orders at 3130 K, against 4240 K in mean field. Since that state isn't the collinear order that was calculated, neither of its temperatures is given as a value. Couplings from small turns may not hold so far from the calculated order, so they suggest only that turning some spins would lower it.", "The response is on a k-mesh of 500 points, with a smearing of 0.1 eV.", "A metal's distant couplings converge slowly. In our test on 142 metals of up to 16 atoms, by the force theorem, a k-mesh 1.5 times as fine, with the couplings faded out by 36 Å, changed the mean-field temperature by a median 1%. It changed those stiffnesses and magnon speeds that we would give as values by a median 3%, and one in ten by over 14%, and it reversed the order's stability against small turns in 9 of the metals."]}, "run_times": {"this_property": ["r²SCAN single point (14 atoms, 72 k-points, spin-polarised, light settings): 18 s on 4 vCPUs (AMD EPYC).", "r²SCAN single point with exchange couplings (14 atoms, 500 k-points, spin-polarised): 27 min on 16 vCPUs (Intel Xeon).", "UppASD, classical Heisenberg Monte Carlo temperature scan with the model's ground state (8 spins and 9,080 couplings per cell, supercells of some thousands of spins): 16 min on 4 vCPUs (AMD EPYC).", "Together these used 8.3 vCPU-hours."]}}